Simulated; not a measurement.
{"formula": "Ba2YCoO5", "space_group": "P2_1", "property": "orbital make-up of the electronic states", "method": {"name": "r²SCAN+U (U = 2.3 eV on Co), with Löwdin's projections of the states", "program": "our DFT code", "known_error": "In our tests on eleven compounds of Cr to Ni, VASP's U, which acts on other orbitals than our DFT code's, gave the d states 1 to 9 points more of the valence edge, in one made the lowest empty state another band's, and moved the d states' centre up by up to 0.4 eV and the anion's p down by up to 0.6 in the five where those were compared, while another choice of orbitals often changes a share by 10 to 60% of itself."}, "notes": ["Our DFT code projects the states on free atoms' orbitals, made orthogonal by Löwdin's method, and our own script averages over energy, so counts and shares are approximate.", "A shell's centre is the mean energy of the middle 80% of its filled states, over all its element's atoms, and its marks are the means around their 10% and 90% points. Its count includes its share of the bonds, so a formally empty shell has one too.", "What a shell has below the lowest energy that is counted, as in the 2s bands of N, O and F, is left out, so its count can be short.", "Energies are from the valence-band top, and states are counted down to −12 eV, or −17 for Ba 5p. A shell may have gaps between its marks, so its centre is a mean and needn't be a level. Weight in a distant band can pull a mark far out, and the centre too.", "The U lowers the filled states of the shell that it acts on and raises the empty ones, so these figures depend on its size.", "The shares of the highest filled and the lowest empty state are means over any states that are degenerate with them. Those within 0.3 eV can differ, since a flatter band nearby can outweigh that state.", "The rest of the states lies in shells that aren't named, such as most elements' outer s, or in no orbital, as between the atoms. Most metals' empty p shells aren't projected on, so their neighbours' counts and shares take in part of that weight.", "The empty d shell of Ba is projected on for the shares, and not for the counts.", "The d shells of Ba and Y are wide enough to take in part of the neighbours' states, so their weight in the filled states can be too high.", "These states are calculated without spin–orbit coupling, which would split Ba 5p.", "The remaining notes are on the crystal's structure and ground state.", "In our tests on oxides, the gap in r²SCAN with a U missed measured ones by 0.5 eV on average, and was about as often too wide as too narrow.", "r²SCAN+U can choose the wrong magnetic order, or give one to a crystal that really has none.", "With a U, an order of the d orbitals can distort a crystal far more than it really does."], "caution": "The crystal's structure or ground state is in some doubt; see the notes after the results.", "structure": {"cell": {"a": 3.513, "b": 11.139, "c": 7.743, "beta": 102.74}, "sites": [["Ba", "2a", 0.1046, 0, 0.2245], ["Ba", "2a", 0.1363, 0.3528, 0.2748], ["Y", "2a", 0.2123, 0.6513, 0.4019], ["Co", "2a", 0.4313, 0.2431, 0.9103], ["O", "2a", 0.0422, 0.6699, 0.0826], ["O", "2a", 0.2853, 0.0224, 0.5847], ["O", "2a", 0.3198, 0.2849, 0.6563], ["O", "2a", 0.348, 0.6725, 0.6861], ["O", "2a", 0.4832, 0.8877, 0.9928]], "relaxed_in": "r²SCAN+U (U = 2.3 eV on Co)", "starting_structure": "a calculated one from the Alexandria database"}, "values": {"filled_shells": {"Ba 5p": {"electrons_per_atom": 5.9, "centre_eV": -10.56, "lower_mark_eV": -11.2, "upper_mark_eV": -9.5}, "Y 4d": {"electrons_per_atom": 1.3, "centre_eV": -1.79, "lower_mark_eV": -4.6, "upper_mark_eV": -0.7}, "Co 3d": {"electrons_per_atom": 6.9, "centre_eV": -4.17, "lower_mark_eV": -6.0, "upper_mark_eV": -0.8}, "O 2p": {"electrons_per_atom": 5.2, "centre_eV": -1.49, "lower_mark_eV": -3.7, "upper_mark_eV": -0.3}}, "shares_within_0.3_eV_of_the_valence_band_top_percent": {"O 2p": 78, "Co 3d": 15, "Ba 5d": 2, "Y 4d": 1, "the rest": 4}, "shares_within_0.3_eV_of_the_conduction_band_bottom_percent": {"Co 3d": 70, "O 2p": 24, "Ba 5d": 2, "Y 4d": 1, "the rest": 3}, "shares_of_the_highest_filled_state_percent": {"O 2p": 68, "Co 3d": 27, "Ba 5d": 1, "Y 4d": 1, "the rest": 3}, "shares_of_the_lowest_empty_state_percent": {"Co 3d": 72, "O 2p": 21, "Ba 5d": 3, "Y 4d": 1, "the rest": 4}}, "ground_state": {"method": "r²SCAN+U", "program": "our DFT code", "energy_above_hull_meV_per_atom": 77, "magnetic_order": "antiferromagnetic"}, "notes_on_the_results": {"notes": ["The highest energy at which Ba 5p holds most of the states is −9.75 eV, and the next band begins 3.60 eV above that.", "The remaining notes are on the crystal's structure and ground state.", "The crystal's relaxation began in space group Cmc2_1 with 18 atoms in the primitive cell, and didn't keep that symmetry.", "Another structure of this formula, one from the Materials Project in space group P2_1/c, lies 76 meV per atom below the crystal.", "The electrons with a U may settle in several states, and this is the lowest that a search found in this cell."]}, "run_times": {"this_property": ["Our DFT code, r²SCAN+U single point with density of states, 2 runs (36 atoms, 48 k-points, 320-point k-mesh for the density of states, spin-polarised): 5.2 to 9.4 min each on 16 vCPUs (AMD EPYC).", "Of these, the runs added for the analysis of the shells (methods run: r²SCAN+U) used 2.5 vCPU-hours.", "Of these, the runs added for the analysis of the band edges (methods run: r²SCAN+U) used 83 vCPU-minutes.", "A calculation may also rest on runs that weren't added for it."]}}